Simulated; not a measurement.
{"formula": "BaGe2O5", "space_group": "Cmce", "property": "point defect", "of": {"defect": "N on O's site", "site": ["O", "8f", 0, 0.1676, 0.3989]}, "method": {"name": "HSE06 supercell at one k-point, with the atoms held where r²SCAN left them after a search in PBEsol, and corrected for its size", "program": "VASP 6.6.1, with our DFT code for the band gap and the permittivities, and pydefect 0.10.1 for the correction", "known_error": "Only two deep acceptors' levels were checked, which were 0.06 and 0.13 eV deeper than measured."}, "notes": ["Only the nearest neighbours are listed, so longer bonds may be left out.", "The remaining notes are on the crystal's structure and ground state.", "The measured crystal that matches it was made under high pressure, and may be only metastable at normal pressure.", "The gap in r²SCAN is typically 20 to 30% too narrow, by our tests."], "caution": "Some of these results are doubtful; see the notes after them.", "values": {"host_band_gap_eV": 3.91, "stable_charges": null, "transition_levels": [{"charges": "+2/0", "above_valence_band_eV": null, "below_conduction_band_eV": null}, {"charges": "0/-1", "above_valence_band_eV": 1.64, "below_conduction_band_eV": 2.26}]}, "structure": {"cell": {"a": 5.546, "b": 9.874, "c": 14.359}, "sites": [["Ba", "8f", 0, 0.1629, 0.0806], ["Ge", "8f", 0, -0.0041, 0.359], ["Ge", "8f", 0, 0.1721, 0.8176], ["O", "8e", 0.25, 0.2536, 0.25], ["O", "8f", 0, -0.0055, 0.2386], ["O", "8f", 0, 0.1676, 0.3989], ["O", "16g", 0.2437, 0.0903, 0.9063]], "relaxed_in": "r²SCAN", "starting_structure": "a measured one from the Crystallography Open Database"}, "ground_state": {"method": "r²SCAN", "program": "our DFT code", "energy_above_hull_meV_per_atom": 29, "magnetic_order": "none"}, "notes_on_the_results": {"notes": ["Charges from +3 to −1 were calculated, in a supercell of 96 atoms whose images lie 9.7 Å apart. There, at one mean-value k-point, away from Γ, VASP relaxed 15 defect structures with PBEsol, and then, with r²SCAN, the best at each charge that the defect held. A relaxation stops, often at its first step in the second functional, once it is predicted to gain under 4 meV more in the first or 8 meV in the second, and that gain is counted. One that runs out of steps may have up to 50 meV left. The size correction (after Kumagai and Oba) uses a static permittivity of 11.1 to 14.9 by axis. Of three sites it is on the one that is lowest at a charge of −1, by 0.70 and 0.94 eV in PBEsol. Its other charges were started only there, and on another site its levels may differ. Of the four sites that O has, only three were calculated.", "VASP then ran HSE06 on five of the defect's structures and on the perfect cell, with the atoms held. Those are the states that were stable in r²SCAN or might become so, and the hybrid hasn't tested any other charge. The valence-band top is the perfect cell's highest level, moved by r²SCAN's step from its k-point to the true top, and the gap of 3.9 eV is HSE06's by our DFT code.", "The study in r²SCAN has these doubts. The closed shell at a charge of +1 came out unstable beside a stable open one, from whose structure it wasn't started. So a lower form or spin of it may have been missed, and its energy and levels aren't settled. The hybrid ran only on its structures, so a level beside a charge of +1 isn't settled here either.", "As the Fermi level rises through the gap, the defect's charge seems to go from +2 to 0, then −1. (+2/0) isn't settled, and came out 1.18 eV above the valence-band top and 2.73 eV below the conduction-band bottom. It takes more than one electron at once, but there the charge +1 lies 0.08 eV higher, so near that a negative U isn't shown. (0/−1) lies 1.64 eV above the valence-band top and 2.26 eV below the conduction-band bottom.", "Counting from the valence-band top, the study from r²SCAN's energies, in the same gap, has (+3/+2) at 0.08 eV; (+2/0) at 1.04 eV; (0/−1) at 1.74 eV. Not all of that study's levels are settled.", "At a charge of −1, it has 2 Ge at 1.80 to 1.88 Å, where O had 2 Ge at 1.79 to 1.97 Å. At a charge of 0, with one unpaired electron and 78% of the atoms' spin on one N, it has 2 Ge at 1.87 to 1.97 Å, where O had 2 Ge at 1.79 to 1.97 Å. At a charge of +2, with one unpaired electron and 90% of the atoms' spin on one N and one O, it has 1 O at 1.39 Å and 2 Ge at 1.90 to 2.06 Å, where O had 2 Ge at 1.79 to 1.97 Å, and lies 0.4 Å off the site, and one O atom has moved 0.9 Å towards the defect's site.", "HSE06 often makes so wide a gap too narrow, by a few tenths of an eV or, in the widest, by over 2 eV, so levels may lie further from one edge or both than is given, and one just inside the true gap may be missed."]}, "run_times": {"this_property": ["Our DFT code, r²SCAN single point (32 atoms, 32 k-points): 18 s on 4 vCPUs (AMD EPYC).", "Our DFT code, HSE06 single point (32 atoms, 32 k-points): 2.7 min on 16 vCPUs (AMD EPYC).", "Our DFT code, r²SCAN single point with band energies (32 atoms, 54 k-points, bands at 4 k-points): 33 s on 4 vCPUs (AMD EPYC).", "Our DFT code, r²SCAN DFPT Γ-point phonons, permittivity and Born charges with their ground state (32 atoms, 50 k-points, further k-points of its own for the field's response): 3.4 min on 16 vCPUs (AMD EPYC).", "pydefect, finite-size charge corrections, 20 runs: 2 to 3 s each on 4 vCPUs, summing to 48 s.", "Its runs, timed or not, include those on the perfect crystal, and the semilocal search for the defect's structures."]}}